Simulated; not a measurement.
{"formula": "Zr4C2SbAs", "space_group": "P-6m2", "property": "relaxed structure and formation energy", "method": {"name": "r²SCAN", "program": "dft", "known_error": "On compounds other than oxides and halides in our tests, it missed measured formation enthalpies by 0.06 eV per atom and volumes by 1.6% on average. Its competing phases and elements may have used any of our builds. Put on one zero, their energies agreed within 0.13 meV per atom in nine of ten, but about one magnetic run in fifty ended in another state."}, "notes": ["A learned potential took the relaxation's first steps, and DFT finished it. No distortion of lower symmetry was looked for, except any that an order of spins or orbitals brings, so the crystal may be unstable against one.", "The values with spin–orbit coupling rest on a further run, with no atom moved. All the others leave it out.", "The hull is built from a list of measured and predicted phases of these elements, in the same method. Most of those were relaxed by a learned potential and then loosely by DFT, which in a few left the potential's cell as it was.", "In our tests the cohesive energies of 22 transition metals missed by 0.4 eV per atom on average, and a compound carries its elements' errors in proportion.", "The states at the Fermi level are averaged over about 0.1 eV.", "A label such as Zr1 counts that element's sites, in the structure's order.", "Our list of phases has no other structure of this formula, so none was compared."], "structure": {"cell": {"a": 3.466, "c": 13.262}, "sites": [["Zr", "2g", 0, 0, 0.358], ["Zr", "2h", "1/3", "2/3", 0.1708], ["C", "2i", "2/3", "1/3", 0.2629], ["Sb", "1a", 0, 0, 0], ["As", "1d", "1/3", "2/3", 0.5]], "relaxed_in": "r²SCAN", "before_relaxation": {"source": "a calculated one from the Open Quantum Materials Database", "space_group": "P-6m2", "cell": {"a": 3.452, "c": 13.458}, "sites": [["Zr", "2g", 0, 0, 0.3562], ["Zr", "2h", "1/3", "2/3", 0.1711], ["C", "2i", "2/3", "1/3", 0.2624], ["Sb", "1a", 0, 0, 0], ["As", "1d", "1/3", "2/3", 0.5]]}}, "values": {"formation_energy_eV_per_atom": -1.022, "energy_above_hull_meV_per_atom": 48, "cohesive_energy_eV_per_atom": 6.45, "band_gap_eV": 0.0, "states_at_fermi_level_per_eV_per_atom": 0.62, "unenhanced_sommerfeld_coefficient_mJ_per_K2_per_mol_of_atoms": 1.46, "density_g_per_cm3": 7.05, "volume_Å3_per_atom": 17.24, "magnetic_order": "none", "formation_energy_with_spin_orbit_eV_per_atom": -1.023, "band_gap_with_spin_orbit_eV": 0.0, "states_at_fermi_level_with_spin_orbit_per_eV_per_atom": 0.62, "dimensions_of_bonding": 3, "is_polar": false, "nearest_neighbours_Å": {"Zr–C": 2.34, "Zr–As": 2.75, "Zr–Sb": 3.02}, "neighbours": {"Zr1": "3 C at 2.37 Å, 3 As at 2.75 Å and 10 Zr (3 at 3.19, 6 at 3.47 and 1 at 3.77 Å) [ZrC₃As₃ octahedron, angles 78 to 94°]", "Zr2": "3 C at 2.34 Å, 3 Sb at 3.02 Å and 9 Zr (3 at 3.19 and 6 at 3.47 Å)", "C": "6 Zr (3 at 2.34 and 3 at 2.37 Å)", "Sb": "6 Zr at 3.02 Å and 6 Sb at 3.47 Å [distorted anticuboctahedron]", "As": "6 Zr at 2.75 Å"}, "lowest_mixture_of_other_formulas": [{"formula": "ZrC", "space_group": "Fm-3m", "share_of_atoms": 0.5, "formation_energy_eV_per_atom": -1.003, "structure_is_from": "the Materials Project"}, {"formula": "Zr2SbAs", "space_group": "P6_3/mmc", "share_of_atoms": 0.5, "formation_energy_eV_per_atom": -1.138, "structure_is_by_analogy": true}], "energy_above_that_mixture_meV_per_atom": 48}, "notes_on_the_results": {"notes": ["Through its 3 C and 3 As, Zr1 shares a face with 1 Zr, edges with 9 Zr, and corners with 9 Zr (Zr–C/As–Zr 137 to 179°). Through its 3 C, Zr2 shares edges with 3 Zr, and corners with 9 Zr (Zr–C–Zr 95 to 179°). That count leaves out Sb.", "The formation energy is relative to ω-Zr (lower in r²SCAN than its usual form), graphite, rhombohedral Sb and black As (not its usual form).", "No lower state came from starting with parallel spins."]}, "run_times": {"relaxation_and_ground_state": ["The learned potential PET-MAD, first guess at the structure, which DFT may not use (8 atoms): 16 s on 4 vCPUs (AMD EPYC).", "r²SCAN single point, 5 runs (8 atoms): from 14 s (300 k-points, light settings) to 33 s (300 k-points, spin-polarised, light settings) on 4 vCPUs (Intel Xeon), summing to 2.0 min.", "r²SCAN relaxation (8 atoms, 363 k-points, 5 steps): 15 s on 4 vCPUs (Intel Xeon).", "r²SCAN relaxation (8 atoms, 784 k-points, 5 steps): 11 s on 16 vCPUs (AMD EPYC).", "r²SCAN single point with band energies (8 atoms, 363 k-points, bands at 144 k-points): 51 s on 4 vCPUs (Intel Xeon).", "r²SCAN single point with density of states (8 atoms, 243 k-points, 1,944-point k-mesh for the density of states): 16 s on 4 vCPUs (Intel Xeon).", "r²SCAN+SOC single point with density of states (8 atoms, 243 k-points, 1,944-point k-mesh for the density of states): 17 s on 16 vCPUs (AMD EPYC).", "Together these used 22 vCPU-minutes."]}}